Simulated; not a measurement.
{"formula": "Au5Zn2In", "space_group": "Cmmm", "property": "optical response and colour of a metal", "method": {"name": "r²SCAN", "program": "dft", "known_error": "In our tests on 21 metals, its reflectance near 633 nm missed the measured one by 4 percentage points in the median, but by 19 to 28 in copper, TiN and AuAl₂, and in an earlier test by 38 in VN."}, "notes": ["The spectrum is that of independent particles, without local fields or spin–orbit coupling. The free electrons' damping isn't calculated, but taken as 0.1 eV. The transitions between bands are smeared by 0.1 eV, and their lifetimes, which would smooth peaks and dips, are left out.", "A reflectance is a flat surface's at normal incidence, and the colour is that of its mirror reflection in daylight. They and ε are means over polarisations. The film is free-standing and has that mean ε, and the sunlight is AM1.5G. The sphere is far smaller than the wavelength, and a value for a range is a mean over photon energy.", "r²SCAN puts the filled d bands of Au too high, so any transitions from them begin too low, in a true metal by some tenths of an eV.", "The lowest plasmon is taken as the first energy at which ε₁ rises through zero with an ε₂ under 2, or under 5 if that zero is sharp."], "values": {"unscreened_plasma_energy_of_free_electrons_eV": 6.85, "least_unscreened_plasma_energy_over_polarisations_eV": 6.51, "polarisation_of_plasmon_and_onset": "none, as they are those of the mean ε", "lowest_plasmon_eV": null, "interband_onset_eV": null, "reflectance_percent": {"450 nm": 70, "550 nm": 74, "633 nm": 75, "650 nm": 76}, "permittivity_at_633_nm": {"ε1": -19, "ε2": 18}, "interband_ε2": {"0.5 eV": 85, "0.75 eV": 43, "1 eV": 33, "1.25 eV": 27, "1.5 eV": 25, "2 eV": 17, "3 eV": 7.9, "5 eV": 4.0}, "plasmonic_quality_−ε1/ε2_at_633_nm": 1.0, "colour_CIELAB": {"L*": 89, "a*": 0, "b*": 4, "C*": 4}, "sunlight_absorbed_by_an_opaque_piece_percent": 23, "daylight_through_a_10_nm_film_percent": 24, "width_of_hyperbolic_range_eV": 0.0, "absorption_of_a_small_sphere_in_water_um2_per_um3": {"400 to 700 nm": 16, "700 to 1350 nm": 2.7}, "mean_interband_ε2_from_800_to_2500_nm": 38}, "structure": {"cell": {"a": 7.362, "b": 8.545, "c": 8.754}, "sites": [["Au", "4g", 0.3, 0, 0], ["Au", "4h", 0.303, 0, 0.5], ["Au", "4k", 0, 0, 0.2266], ["Au", "8m", 0.25, 0.25, 0.2349], ["Zn", "4i", 0, 0.2201, 0], ["Zn", "4l", 0, 0.5, 0.2462], ["In", "4j", 0, 0.207, 0.5]], "relaxed_in": "r²SCAN", "starting_structure": "a calculated one from the Alexandria database"}, "ground_state": {"method": "r²SCAN", "program": "dft", "energy_above_hull_meV_per_atom": 34, "magnetic_order": "none"}, "notes_on_the_results": {"notes": ["The free electrons' plasma energy is 6.85 eV (6.5 along a, 7.1 along b and 6.9 along c). The mean ε₁ first rises through zero at 5.81 eV, but with an ε₂ of 4.2 that is too damped to count as a plasmon. With such a loss a zero counts only if its width is under a fifth of its energy, and this one's width is more than that energy. The mean ε has no plasmon up to 22 eV.", "The mean ε₂ of the transitions between bands is already over 1 at 0.3 eV, the lowest energy that is looked at, so no onset is given.", "Between 0.5 and 5 eV, a small sphere of it in water absorbs with its most prominent peak at 4.68 eV, where its cross-section for each volume is 104 μm² per μm³ and ε is −2.2 + 4.3i for the polarisation that absorbs most. The sphere's plasmon needs ε₁ near −3.5 and a small ε₂.", "From 5.56 eV to 6.96 eV, ε₁ is negative for one polarisation and positive for another. But to count as hyperbolic it has to be larger in size than ε₂ in both, and no such range is 0.05 eV wide. Within that stretch it comes nearest at 5.84 eV, where ε is −0.31 + 3.9i along a, 0.02 + 4.6i along b and 0.32 + 4.1i along c."]}, "run_times": {"this_property": ["r²SCAN single point with independent-particle optics (16 atoms, 216 k-points, 216 bands, k·p interpolation between the k-points): 6.8 min on 4 vCPUs (Intel Xeon)."]}}